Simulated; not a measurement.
{"formula": "Mg2HgZnSe4", "space_group": "I-42m", "property": "phonon spectrum", "method": {"name": "harmonic phonons by finite displacements in r²SCAN+rVV10", "program": "The DFT code for the forces and phonopy 4.13 for the interpolation, with our own scripts for the force constants and sums", "known_error": "In our tests of r²SCAN on insulators without moments, the highest optical frequency at Γ, without any longitudinal shift, was typically 1.3% from the measured one (91 crystals) and the entropy at 298 K 1.2% (62), with nine in ten within about 6 and 4%, but one soft polar mode was 30% too low."}, "notes": ["The force constants are from frozen waves at 4 distinct wavevectors, on a superlattice that is at least 11 Å across.", "The LO–TO splitting is from Born charges and ε∞ found by perturbation theory with r²SCAN.", "The optical frequencies at Γ are without the shift of the longitudinal modes.", "The sums over the modes are given whether or not the crystal survives to each temperature, and leave out anharmonicity and thermal expansion.", "An instability between the calculated wavevectors could be missed, as could a weak one to a uniform strain.", "The Debye temperature is that of a Debye spectrum with the same mean frequency, and can lie far from the usual one, which rests on the sound waves.", "The dispersion's lines are in the reciprocal axes of the conventional cell, and run from Γ up to the wave that doubles the primitive cell. A point with * is interpolated, which is least sure for the lowest branches, and can make a real mode imaginary. At ζ = 0 the longitudinal modes have their shift for that direction.", "Wavevectors q are in the reciprocal axes of the conventional cell.", "The values leave out spin–orbit coupling.", "The remaining notes are on the crystal's structure and ground state.", "The gap in r²SCAN+rVV10 is typically 20 to 30% too narrow, by our tests.", "With spin–orbit coupling a gap in r²SCAN+rVV10 is usually too narrow, so it needn't be nearer the real one than the gap without."], "structure": {"cell": {"a": 5.936, "c": 11.681}, "sites": [["Mg", "4d", 0, 0.5, 0.25], ["Hg", "2a", 0, 0, 0], ["Zn", "2b", 0, 0, 0.5], ["Se", "8i", 0.2338, 0.2338, 0.3747]], "relaxed_in": "r²SCAN+rVV10", "starting_structure": "a calculated one from the Alexandria database"}, "values": {"has_imaginary_modes": false, "highest_frequency_cm-1": 330, "optical_frequencies_at_gamma_cm-1": [40, 45, 45, 89, 89, 96, 149, 149, 153, 165, 166, 183, 197, 197, 214, 276, 286, 286, 288, 288, 292], "highest_longitudinal_frequency_at_gamma_cm-1": 330, "frequencies_at_zone_boundary_cm-1": {"q = (0, 0, 1)": [30, 30, 32, 60, 60, 70, 70, 77, 92, 127, 149, 149, 166, 176, 180, 200, 200, 223, 274, 284, 284, 297, 297, 329], "q = (1/2, 1/2, 0)": [30, 31, 32, 52, 54, 61, 66, 86, 131, 136, 140, 155, 155, 171, 180, 201, 202, 217, 284, 284, 286, 289, 294, 302], "q = (1/2, 0, 1/2)": [30, 40, 42, 54, 67, 72, 92, 93, 119, 121, 140, 148, 160, 169, 177, 205, 208, 212, 279, 280, 286, 286, 304, 304]}, "dispersion_cm-1": {"(ζ, 0, 0)": {"ζ = 0": [0, 0, 0, 40, 45, 48, 89, 89, 96, 149, 153, 156, 165, 166, 183, 197, 209, 214, 276, 286, 287, 288, 292, 314], "ζ = 1/4*": [20, 30, 38, 45, 57, 62, 80, 88, 100, 138, 151, 154, 165, 168, 178, 201, 211, 211, 275, 285, 286, 289, 292, 311], "ζ = 1/2*": [29, 41, 41, 57, 68, 69, 87, 96, 112, 130, 141, 143, 164, 166, 177, 205, 209, 212, 278, 282, 287, 290, 296, 305], "ζ = 3/4*": [32, 36, 37, 60, 65, 69, 80, 81, 109, 130, 145, 146, 166, 167, 178, 201, 206, 217, 274, 287, 288, 293, 300, 312], "ζ = 1": [30, 30, 32, 60, 60, 70, 70, 77, 92, 127, 149, 149, 166, 176, 180, 200, 200, 223, 274, 284, 284, 297, 297, 329]}, "(ζ, ζ, 0)": {"ζ = 0": [0, 0, 0, 40, 45, 48, 89, 89, 96, 149, 153, 156, 165, 166, 183, 197, 209, 214, 276, 286, 287, 288, 292, 314], "ζ = 1/8*": [17, 21, 33, 42, 47, 58, 83, 88, 98, 145, 145, 161, 165, 167, 180, 198, 211, 212, 275, 286, 289, 289, 290, 312], "ζ = 1/4*": [29, 31, 43, 49, 54, 74, 79, 91, 96, 138, 139, 161, 167, 167, 177, 201, 208, 213, 276, 285, 285, 289, 294, 307], "ζ = 3/8*": [31, 32, 37, 51, 63, 64, 69, 84, 118, 137, 138, 157, 161, 170, 178, 202, 204, 215, 281, 284, 286, 288, 298, 301], "ζ = 1/2": [30, 31, 32, 52, 54, 61, 66, 86, 131, 136, 140, 155, 155, 171, 180, 201, 202, 217, 284, 284, 286, 289, 294, 302]}, "(0, 0, ζ)": {"ζ = 0": [0, 0, 0, 42, 45, 45, 89, 89, 96, 149, 149, 165, 165, 166, 183, 197, 197, 217, 276, 286, 286, 288, 288, 330], "ζ = 1/4*": [12, 12, 25, 44, 47, 47, 87, 87, 94, 149, 149, 161, 166, 167, 182, 197, 197, 219, 276, 285, 285, 289, 289, 330], "ζ = 1/2*": [23, 23, 34, 50, 50, 59, 81, 81, 87, 150, 150, 150, 166, 171, 182, 198, 198, 221, 275, 285, 285, 292, 292, 329], "ζ = 3/4*": [29, 29, 33, 56, 56, 75, 75, 80, 81, 136, 150, 150, 166, 175, 181, 199, 199, 223, 274, 284, 284, 296, 296, 329], "ζ = 1": [30, 30, 32, 60, 60, 70, 70, 77, 92, 127, 149, 149, 166, 176, 180, 200, 200, 223, 274, 284, 284, 297, 297, 329]}}, "density_of_states": {"bin_width_cm-1": 20, "percent_of_modes": [0, 11, 8, 9, 7, 2, 7, 8, 12, 1, 12, 0, 0, 3, 17, 4, 0]}, "mean_frequency_cm-1": 161, "mean_frequency_by_element_cm-1": {"Mg": 252, "Hg": 60, "Zn": 144, "Se": 145}, "debye_temperature_of_the_mean_frequency_K": 309, "widest_gap_cm-1": 51, "branch_groups": [{"branches": 15, "range_cm-1": [0, 183], "kinetic_energy_percent": {"Se": 62, "Hg": 20, "Zn": 11}}, {"branches": 3, "range_cm-1": [197, 223], "kinetic_energy_percent": {"Se": 52, "Zn": 47}}, {"branches": 6, "range_cm-1": [274, 330], "kinetic_energy_percent": {"Mg": 81, "Se": 19}}], "zero_point_energy_meV_per_atom": 29.9, "vibrational_free_energy_meV_per_atom": {"50 K": 29, "100 K": 23, "200 K": 0, "298 K": -34, "600 K": -181, "1000 K": -435}, "vibrational_entropy_J_per_K_mol_atoms": {"50 K": 6.6, "100 K": 15.2, "200 K": 28.5, "298 K": 37.6, "600 K": 54.4, "1000 K": 67.0}, "isochoric_heat_capacity_J_per_K_mol_atoms": {"50 K": 9.0, "100 K": 16.1, "200 K": 21.8, "298 K": 23.4, "600 K": 24.5, "1000 K": 24.8}, "isochoric_specific_heat_at_298_K_J_per_g_K": 0.297, "mean_on_site_force_constant_N_per_m": {"Mg": 101, "Hg": 69, "Zn": 98, "Se": 120}, "rms_displacement_along_one_axis_at_298_K_Å": {"Mg": 0.127, "Hg": 0.16, "Zn": 0.127, "Se": 0.117}, "rms_displacement_along_one_axis_at_0_K_Å": {"Mg": 0.061, "Hg": 0.045, "Zn": 0.05, "Se": 0.045}, "rms_displacement_by_axis_at_298_K_Å": {"Mg": {"c": 0.127, "perpendicular to c": 0.127}, "Hg": {"c": 0.176, "perpendicular to c": 0.151}, "Zn": {"c": 0.128, "perpendicular to c": 0.126}, "Se": {"c": 0.116, "perpendicular to c": 0.117}}}, "ground_state": {"method": "r²SCAN+rVV10", "program": "dft", "energy_above_hull_meV_per_atom": 29, "magnetic_order": "none"}, "notes_on_the_results": {"notes": ["The zone's boundary is listed only where a wave doubles the cell. The softest mode there has 76% of its kinetic energy on Hg and 20% on Se, and moves the atoms mostly perpendicular to c. Hg moves furthest."]}, "run_times": {"this_property": ["r²SCAN+rVV10 single point (8 atoms, 128 k-points): 19 s on 4 vCPUs (AMD EPYC).", "r²SCAN+rVV10 single point, 34 runs: from 9 s (8 atoms, 128 k-points) to 28 s (16 atoms, 64 k-points) on 16 vCPUs (AMD EPYC), summing to 9.7 min.", "r²SCAN DFPT permittivity and Born charges with their ground state (8 atoms, 75 k-points, 7×7×7 k-mesh for the density and further k-points of its own for the field's response): 94 s on 4 vCPUs (AMD EPYC).", "phonopy, phonon spectrum and thermal properties from given force constants (8 atoms): 2 s on 4 vCPUs (AMD EPYC).", "phonopy, phonon density of states from given force constants (8 atoms): 2 s on 4 vCPUs (AMD EPYC).", "phonopy, phonon dispersion from given force constants (8 atoms): 2 s on 4 vCPUs (AMD EPYC).", "Together these used 2.7 vCPU-hours."]}}